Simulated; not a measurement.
{"formula": "Ag4GaAl3", "space_group": "C2/m", "property": "orbital make-up of the electronic states", "method": {"name": "r²SCAN, with Löwdin's projections of the states", "program": "our DFT code", "known_error": "In our tests on 61 crystals, our DFT code and VASP agreed within 0.05 eV on a centre and 1 point on a share nine times in ten, but another choice of orbitals often changes a share by 10 to 60% of itself, and typically moves a centre by 0.1 eV, or by 0.3 for an early metal's d and 0.7 for a metal's p."}, "notes": ["Our DFT code projects the states on free atoms' orbitals, made orthogonal by Löwdin's method, and our own script averages over energy, so counts and shares are approximate.", "A shell's centre is the mean energy of the middle 80% of its filled states, over all its element's atoms, and its marks are the means around their 10% and 90% points. Its count includes its share of the bonds, so a formally empty shell has one too.", "Energies are from the Fermi level, and states are counted down to −12 eV, or −17 for Ga 4s, Ga 4p and Al 3p. A shell may have gaps between its marks, so its centre is a mean and needn't be a level. Weight in a distant band can pull a mark far out, and the centre too.", "Densities of states are of both spins, and are converged to about 5%, except beside narrow peaks and in dips. Those at the Fermi level are averaged over about 0.1 eV, so beside a steep edge they take in its tail.", "The rest of the states lies in shells that aren't named, such as most elements' outer s, or in no orbital, as between the atoms. Most metals' empty p shells aren't projected on, so their neighbours' counts and shares take in part of that weight."], "structure": {"cell": {"a": 9.062, "b": 2.953, "c": 10.074, "beta": 100.52}, "sites": [["Ag", "4i", 0.2444, 0, 0.8725], ["Ag", "4i", 0.2513, 0, 0.3752], ["Ga", "2a", 0, 0, 0], ["Al", "2c", 0, 0, 0.5], ["Al", "4i", 0.4965, 0, 0.748]], "relaxed_in": "r²SCAN", "starting_structure": "a calculated one from the Alexandria database"}, "values": {"filled_shells": {"Ag 4d": {"electrons_per_atom": 9.8, "centre_eV": -5.65, "lower_mark_eV": -6.9, "upper_mark_eV": -4.2}, "Ga 4s": {"electrons_per_atom": 1.3, "centre_eV": -6.19, "lower_mark_eV": -9.9, "upper_mark_eV": -1.1}, "Ga 4p": {"electrons_per_atom": 2.4, "centre_eV": -3.89, "lower_mark_eV": -8.1, "upper_mark_eV": -0.7}, "Al 3p": {"electrons_per_atom": 2.4, "centre_eV": -4.09, "lower_mark_eV": -8.2, "upper_mark_eV": -0.7}}, "states_at_the_fermi_level_per_eV_per_atom": 0.3, "mean_states_per_eV_per_atom_in_ranges_from_the_fermi_level": {"−1.5 to 0 eV": 0.31, "−0.3 to 0 eV": 0.31, "0 to 0.3 eV": 0.33, "0 to 1.5 eV": 0.3}, "shares_at_the_fermi_level_percent": {"Al 3p": 36, "Ga 4p": 13, "Ag 4d": 10, "Ga 4s": 6, "the rest": 35}, "states_at_the_fermi_level_per_eV_per_atom_of_its_element": {"Ag 4d": 0.063, "Ga 4s": 0.13, "Ga 4p": 0.32, "Al 3p": 0.29}}, "ground_state": {"method": "r²SCAN", "program": "our DFT code", "energy_above_hull_meV_per_atom": 46, "magnetic_order": "none"}, "notes_on_the_results": {"notes": ["Within 1.5 eV of the Fermi level the density of states, per eV and atom and averaged over about 0.1 eV, is highest (0.33) at +0.15 eV. Within 1.5 eV of the Fermi level it is lowest (0.27) at +0.90 eV."]}, "run_times": {"this_property": ["Our DFT code, r²SCAN single point with density of states (8 atoms, 676 k-points, 3,703-point k-mesh for the density of states): 41 s on 16 vCPUs (AMD EPYC)."]}}